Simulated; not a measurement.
{"formula": "ZnTlSb", "space_group": "Pnma", "property": "spin–orbit splittings at the band edges", "method": {"name": "r²SCAN with spin–orbit coupling", "program": "dft", "known_error": "In our tests on 11 semiconductors with no atom heavier than tellurium, r²SCAN's split-off energies were typically 5% under the measured ones (in Carrier and Wei, arXiv:cond-mat/0403409), while its gaps are usually too narrow, and its spin splittings have had only one test against measurement (Sakano et al., arXiv:1205.3005)."}, "notes": ["The bands, and so the gap, were made self-consistent with spin–orbit coupling, with no atom moved.", "The remaining notes are on the crystal's structure and ground state.", "With spin–orbit coupling a gap in r²SCAN+rVV10 is usually too narrow, so it needn't be nearer the real one than the gap without."], "caution": "The crystal's structure or ground state is in some doubt; see the notes after the results.", "structure": {"cell": {"a": 8.692, "b": 4.705, "c": 7.427}, "sites": [["Zn", "4c", 0.1577, 0.25, 0.0892], ["Tl", "4c", 0.4841, 0.25, 0.8365], ["Sb", "4c", 0.3262, 0.25, 0.3966]], "relaxed_in": "r²SCAN+rVV10", "starting_structure": "a calculated one, made by putting other elements into a structure from the Materials Project or the Crystallography Open Database and relaxing it with the learned potential PET-OMat"}, "values": {"r²SCAN_gap_without_the_coupling_eV": 0.29, "r²SCAN_gap_with_the_coupling_eV": 0.0}, "ground_state": {"method": "r²SCAN+rVV10", "program": "dft", "energy_above_hull_meV_per_atom": 0, "magnetic_order": "none"}, "notes_on_the_results": {"notes": ["With the coupling any gap is under 0.05 eV in this functional, so there are no band edges to tell of.", "HSE06 with the coupling keeps a gap, of 0.10 eV.", "The remaining notes are on the crystal's structure and ground state.", "In r²SCAN+rVV10, a gap as narrow as this crystal's is often half the real one, or less."]}, "run_times": {"this_property": ["r²SCAN single point, 2 runs (12 atoms): 20 s (45 k-points) and 25 s (144 k-points) on 4 vCPUs (Intel Xeon).", "r²SCAN single point with band energies, 2 runs (12 atoms, 90 k-points): 13 s (bands at 56 k-points) and 16 s (bands at 112 k-points) on 16 vCPUs (Intel Xeon).", "r²SCAN single point with band energies (12 atoms, 90 k-points, bands at 14 k-points): 29 s on 4 vCPUs (Intel Xeon).", "r²SCAN+SOC single point with band energies (12 atoms, 54 k-points, with a search for the band edges over many further k-points): 18 s on 16 vCPUs (AMD EPYC).", "Together these used 17 vCPU-minutes."]}}